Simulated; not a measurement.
{"material": "amorphous Si₃₆Mg₃₄Y₂₂Ti₈ oxynitride with 31% N", "family": "silicate, aluminate and oxynitride glasses", "design": {"Al": 0, "Mg": 34, "Sr": 0, "La": 0, "Y": 22, "Sc": 0, "Ta": 0, "Ti": 8, "nitrogen": 31}, "nominal_atomic_percent": {"Si": 15.37, "Mg": 14.52, "Y": 9.39, "Ti": 3.42, "O": 39.54, "N": 17.76}, "method": "A learned potential (a NEP fitted to r²SCAN) cooled 16 melts of about 400 atoms from 3801 K at 7 K/ps in LAMMPS. Anions were kept from pairing in the melts, and any percentage of N in the name is of the anions. The densities and neighbours are the potential's, at 300 K, over the 16 that stayed amorphous. The mean coordination counts the anions around a cation, which lie within 2.7 Å of Mg, 2.1 Å of Si, 2.55 Å of Ti and 3 Å of Y, or 0.1 Å more for nitrogen. The neighbours are counted in the same way. The rest are means over small cells, which the potential quenched faster. r²SCAN in the DFT code relaxed the atoms without spin, in a cell whose volume the potential had set, and HSE06 was run on the result. A gap lies between a cell's highest filled and lowest empty levels at Γ, so tail and defect states count. The formation energy is from the elements' crystals and O₂ and N₂ molecules, with no correction. The quench is many orders of magnitude faster than any real melt's, and the glass has no hydrogen or pores, so a deposited film may be denser or lighter. This composition may crystallise, unmix or lose nitrogen when it is really melted.", "check_against_measurements": {"summary": "This method's density was compared with 56 measurements on bulk silicate, aluminate and oxynitride glasses, of which 23 were new after the potential's last refit. It was 4% low on average and 11% low at worst, in the only glass with Ta, and a change between two glasses was off by 3.7% (root mean square). Only one glass had Ti, and every one with nitrogen also had Mg, Sr, Sc, Y or La. The number density is the same quantity over the known mean mass, so it has the same errors. No deposited film was compared, and nor was any gap, formation energy or coordination number.", "properties": {"density": {"bar": "met", "least_change_taken_as_resolved": "8%"}, "number density": {"bar": "met", "least_change_taken_as_resolved": "8%"}}}, "density_g_per_cm3": {"mean": 3.552, "standard_error": 0.008}, "atoms_per_nm3": {"mean": 80.295, "standard_error": 0.169}, "mean_coordination": {"mean": 4.918, "standard_error": 0.013}, "formation_energy_ev_per_atom": {"mean": -2.537, "standard_error": 0.01}, "r2scan_gap_ev": {"mean": 2.408, "standard_error": 0.113}, "hse06_gap_ev": {"mean": 3.51, "standard_error": 0.121}, "each_glass_density_g_per_cm3": [3.557, 3.587, 3.561, 3.543, 3.527, 3.536, 3.596, 3.569, 3.578, 3.552, 3.551, 3.476, 3.567, 3.542, 3.506, 3.587], "neighbours": {"Mg": {"O": {"number": 3.586, "distance_angstrom": 2.095}, "N": {"number": 1.247, "distance_angstrom": 2.202}}, "Si": {"O": {"number": 2.163, "distance_angstrom": 1.657}, "N": {"number": 1.839, "distance_angstrom": 1.72}}, "Ti": {"O": {"number": 2.47, "distance_angstrom": 1.966}, "N": {"number": 2.315, "distance_angstrom": 1.986}}, "Y": {"O": {"number": 4.893, "distance_angstrom": 2.379}, "N": {"number": 1.707, "distance_angstrom": 2.494}}}, "small_cells": {"asked": 6, "relaxed": 6, "with_hse06": 6, "whose_relaxation_ended_early": 0, "with_crystalline_order": 0}, "run_times": ["a learned potential's quench at 7 K/ps in LAMMPS, 4 melts to a run, 4 runs (398 to 401 atoms): 2,992 to 3,044 s each on 4 vCPUs (Intel Xeon).", "a learned potential's quench of 6 small cells in LAMMPS (80 atoms): 176 s on 4 vCPUs (Intel Xeon).", "r²SCAN relaxation, 6 runs (79 to 82 atoms): 38 to 377 s each on 16 vCPUs (AMD EPYC, Intel Xeon).", "r²SCAN single point, 6 runs (79 to 82 atoms): 7 to 18 s each on 16 vCPUs (AMD EPYC, Intel Xeon).", "HSE06 single point, 6 runs (79 to 82 atoms): 15 to 32 s each on 16 vCPUs (AMD EPYC, Intel Xeon)."]}